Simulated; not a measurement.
{"formula": "LaRh2In", "space_group": "P6_3/mmc", "property": "relaxed structure and formation energy", "method": {"name": "r²SCAN", "program": "dft", "known_error": "On alloys and other crystals with few anions or none in our tests, it missed measured formation enthalpies by 0.05 eV per atom and volumes by 1.5% on average. Its competing phases and elements may have used any of our builds. Put on one zero, their energies agreed within 0.13 meV per atom in nine of ten, but about one magnetic run in fifty ended in another state."}, "notes": ["A learned potential took the relaxation's first steps, and DFT finished it. No distortion of lower symmetry was looked for, except any that an order of spins or orbitals brings, so the crystal may be unstable against one.", "The hull is built from a list of measured and predicted phases of these elements, in the same method. Most of those were relaxed by a learned potential and then loosely by DFT, which in a few left the potential's cell as it was.", "In our tests the cohesive energies of 22 transition metals missed by 0.4 eV per atom on average, and a compound carries its elements' errors in proportion.", "The states at the Fermi level are averaged over about 0.1 eV.", "The formation energy is relative to double hcp La, fcc Rh and tetragonal In."], "values": {"formation_energy_eV_per_atom": -0.648, "energy_above_hull_meV_per_atom": 89, "cohesive_energy_eV_per_atom": 4.95, "band_gap_eV": 0.0, "states_at_fermi_level_per_eV_per_atom": 0.6, "unenhanced_sommerfeld_coefficient_mJ_per_K2_per_mol_of_atoms": 1.42, "density_g_per_cm3": 9.17, "volume_Å3_per_atom": 20.79, "magnetic_order": "none", "dimensions_of_bonding": 3, "is_polar": false, "nearest_neighbours_Å": {"Rh–In": 2.73, "La–Rh": 3.05}, "neighbours": {"La": "8 Rh (6 at 3.05 and 2 at 3.09 Å) and 6 In at 3.51 Å", "Rh": "3 In at 2.73 Å, 4 Rh (3 at 3.03 and 1 at 3.13 Å) and 4 La (3 at 3.05 and 1 at 3.09 Å)", "In": "6 Rh at 2.73 Å and 6 La at 3.51 Å"}, "lowest_mixture_of_other_formulas": [{"formula": "La2Rh4In3", "space_group": "Cmce", "share_of_atoms": 0.75, "formation_energy_eV_per_atom": -0.739, "structure_is_from": "OQMD"}, {"formula": "LaRh2", "space_group": "Fd-3m", "share_of_atoms": 0.25, "formation_energy_eV_per_atom": -0.731, "structure_is_from": "the Materials Project"}], "energy_above_that_mixture_meV_per_atom": 89}, "structure": {"cell": {"a": 4.541, "c": 9.315}, "sites": [["La", "2c", "1/3", "2/3", 0.25], ["Rh", "4f", "1/3", "2/3", 0.582], ["In", "2a", 0, 0, 0]], "relaxed_in": "r²SCAN", "before_relaxation": {"source": "a calculated one from the Alexandria database", "space_group": "P6_3/mmc", "cell": {"a": 4.58, "c": 9.287}, "sites": [["La", "2c", "1/3", "2/3", 0.25], ["Rh", "4f", "1/3", "2/3", 0.5847], ["In", "2a", 0, 0, 0]]}}, "notes_on_the_results": {"notes": ["Another structure of this formula, one built by analogy in space group Fm-3m, lies 19 meV per atom above the crystal.", "No lower state came from starting with parallel spins."]}, "run_times": {"relaxation_and_ground_state": ["The learned potential PET-MAD, first guess at the structure, which DFT may not use (8 atoms): 9 s on 4 vCPUs (AMD EPYC).", "r²SCAN single point, 5 runs (8 atoms): from 8 s (256 k-points, light settings) to 21 s (256 k-points, spin-polarised, light settings) on 4 vCPUs (Intel Xeon), summing to 70 s.", "r²SCAN relaxation (8 atoms, 256 k-points, 6 steps): 42 s on 4 vCPUs (Intel Xeon).", "r²SCAN relaxation (8 atoms, 726 k-points, 5 steps): 13 s on 16 vCPUs (Intel Xeon).", "r²SCAN single point with band energies (8 atoms, 405 k-points, bands at 128 k-points): 18 s on 4 vCPUs (Intel Xeon).", "Together these used 13 vCPU-minutes."]}}